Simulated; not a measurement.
{"formula": "La2MnNi2", "space_group": "Immm", "property": "magnetocrystalline anisotropy and orbital moments", "method": {"name": "r²SCAN with spin–orbit coupling, in the projected form, by second variation, summed by tetrahedra", "program": "dft", "known_error": "On 20 ferromagnetic metals in our tests, given their measured structures and orders, it had the measured easy direction for 16 and the anisotropy constant within a factor of two for 10, but another order can reverse its sign. r²SCAN has no unique form for spins that can tilt. On 60 random magnets with small cells, in the DFT code but with smearing, older PAW data and coarser k-meshes, the spin–orbit part in its multicollinear form, which we trust less, differed from the projected form's by a median of 21%, and had the other sign for 6. In the projected form, second variation came within 10% of self-consistent runs for 56 of the 58 of those that had both."}, "notes": ["The anisotropy is for 0 K, and includes the dipolar energy. We haven't tested the orbital moments against measurements.", "The remaining notes are on the crystal's structure and ground state.", "r²SCAN can give a metal moments that are too large, or that the real one lacks, and can choose the wrong order."], "caution": "The crystal's structure or ground state is in some doubt; see the notes after the results.", "structure": {"cell": {"a": 4.368, "b": 5.556, "c": 8.59}, "sites": [["La", "4i", 0, 0, 0.304], ["Mn", "2b", 0, 0.5, 0.5], ["Ni", "4g", 0, 0.2368, 0]], "relaxed_in": "r²SCAN", "starting_structure": "a calculated one from the Alexandria database"}, "values": {"anisotropy_constant_MJ_per_m3": 0.38, "anisotropy_energy_meV_per_magnetic_atom": 0.25, "easy_axis": "[1 0 −3]", "direction_is_clear_of_the_k_point_error": true, "orbital_moments_μB": {"spins along [1 0 −3]": {"La": -0.003, "Mn": 0.01}, "spins along [1 0 0.09]": {"La": -0.003, "Mn": -0.006}}}, "ground_state": {"method": "r²SCAN", "program": "dft", "energy_above_hull_meV_per_atom": 54, "magnetic_order": "antiferromagnetic"}, "notes_on_the_results": {"notes": ["In the calculated order, spins are opposed in all of the Mn–Mn pairs at 4.37 Å and in 2/5 at 5.56 Å. The real crystal's pattern can be another.", "Spin–orbit coupling is added to the collinear state by second variation. In r²SCAN the spin moments within atomic spheres are La ±0.06, Mn ±3.80 μB.", "The easiest direction is [1 0 −3]. Spins along [1 0 0.09] cost 0.247 meV per magnetic atom more, and along b, the hardest, 0.249. The barrier between the first two is K = 0.379 MJ/m³, to within about 0.016 from the k-points and how they are summed. The order has less symmetry than the crystal, and this is for the domain whose spins are reversed by the shortest step along [1 1 −1] and kept by that along [111].", "In meV per magnetic atom, the energy along [1 0 0.09] less that along [1 0 −3] is made of +0.236 from spin–orbit coupling in second variation with smearing, −0.004 from removing the smearing and +0.015 from the dipolar fields between the atoms (without a sample's shape). Half the change in each element's spin–orbit energy is La −0.159, Mn +0.270, Ni +0.122. That splits what two elements cause together equally between them, and would add up to the first part if second order were exact.", "Orbital moments are means over a site's atoms, projected on orthogonalised (Löwdin) atomic orbitals, in second variation, and positive where parallel to the atom's spin.", "The dipolar part is summed over the spin density of the run without spin–orbit coupling. It leaves out each atom's field on itself, taking an atom to be all the points that lie nearest to it. With touching spheres as the atoms, it would be +0.019 meV per magnetic atom, in place of +0.015.", "In its projected form, r²SCAN sees the spin density only along the direction that is being tested, so a tilt of the spins away from that direction has no exchange field.", "The finest k-mesh has 1,568 points. The directions' energies are summed on it by tetrahedra, which have no smearing but converge more slowly with the k-mesh. The density, the spin and orbital moments and the elements' shares have a Gaussian smearing of 0.1 eV. The PAW data and the cutoff, of 528 eV, are the defaults of the DFT code.", "The remaining notes are on the crystal's structure and ground state.", "In its magnetic order, a distortion strains the crystal by up to 0.5%, which is averaged out in the structure that is given."]}, "run_times": {"this_property": ["r²SCAN single point (10 atoms, 196 k-points, spin-polarised): 1.7 min on 8 vCPUs (Intel Xeon).", "NumPy and SciPy, dipolar sum over the spin density: 15 s on 8 vCPUs (Intel Xeon).", "r²SCAN single point with force-theorem magnetic anisotropy, continued from the converged state (10 atoms, 196 k-points, 1,568-point k-mesh for the non-self-consistent bands, spin-polarised): 21 min on 8 vCPUs (Intel Xeon).", "Together these used 3.0 vCPU-hours."]}}